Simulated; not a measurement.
{"series": "A surface atom hands back one end group and leaves with two (the surface: Si(100)-(2×1), with one X on each dimer atom; the site: 1; the atom's end groups: X₃; the atom's bonds to the solid: 1; the earlier steps: 2 × X₂; the atom's replaced neighbours: 2 Ge; the group that moves: X)", "what_changes": "the halogen X", "about": "These values are gathered from the members' own records, and the series may have further members that aren't given here. A pair of members is compared in the methods that have both. The methods disagree on it if two put it in opposite orders, each by more than any stated margin, and it's otherwise too close to tell if one is within that margin. Signs are counted likewise. A percentage is null where the mean size is within the margin. Agreement between methods doesn't show that they're right.", "quantities": [{"quantity": "the largest rise on the whole way from the reactants to the products, any desorption included, in eV", "methods_and_checks": [{"for": ["F"], "about": "Plane-wave PAW DFT on slabs in the DFT code, with no zero-point terms. A learned potential proposed the structures, r²SCAN+rVV10 converged them, and any other method is a single point on those. Against seven measured activation energies of eliminations from silanes, halodisilanes and germanes in the gas, r²SCAN+rVV10 with zero-point terms was off by 0.18 eV on average (8%), and missed our mark on the changes between like reactions (0.28 eV off, or about 100% of their mean size). On those molecules ωB97M-V (7%) and CCSD(T) (5%) met our marks. Taking SiF₂, SiCl₂, GeCl₂ or GeBr₂ out of a whole dimer on a perfect (100) terrace needed about twice the energy that their measured desorption temperatures imply (2.1 eV or 93% more, for an assumed prefactor of 10¹⁴ per second), which missed our mark, so a real face probably loses them by another route. RPBE has no dispersion term, so can put a state that dispersion binds, as it does a large adsorbed molecule, far too high. The methods' agreement is therefore also counted without it. A value “on a cluster” is a hybrid's on the slab, corrected to the named method on a cluster that is cut from it, and so isn't independent of that hybrid's."}, {"for": ["Cl"], "about": "Plane-wave PAW DFT on slabs in the DFT code, with no zero-point terms. A learned potential proposed the structures, r²SCAN+rVV10 converged them, and any other method is a single point on those. Against seven measured activation energies of eliminations from silanes, halodisilanes and germanes in the gas, r²SCAN+rVV10 with zero-point terms was off by 0.18 eV on average (8%), and missed our mark on the changes between like reactions (0.28 eV off, or about 100% of their mean size). On those molecules ωB97M-V (7%) and CCSD(T) (5%) met our marks. Taking SiF₂, SiCl₂, GeCl₂ or GeBr₂ out of a whole dimer on a perfect (100) terrace needed about twice the energy that their measured desorption temperatures imply (2.1 eV or 93% more, for an assumed prefactor of 10¹⁴ per second), which missed our mark, so a real face probably loses them by another route. RPBE has no dispersion term, so can put a state that dispersion binds, as it does a large adsorbed molecule, far too high. The methods' agreement is therefore also counted without it."}], "members": [{"member": "F", "note": "Its own record lists a doubt. On its path the group first parts from its back bond, and only then hands over its F. Earlier steps left its group in a pit, and the value includes the relief of any strain there.", "r²SCAN+rVV10": 3.5, "CCSD(T) on a cluster": 3.34, "HSE06-D3(BJ)": 3.39, "rev-vdW-DF2": 2.89, "RPBE": 2.77, "ωB97M-V on a cluster": 3.18}, {"member": "Cl", "note": "Its own record lists a doubt. Earlier steps left its group in a pit, and the value includes the relief of any strain there. Its layer is crowded, and the value includes that strain or its relief.", "r²SCAN+rVV10": 1.3, "HSE06-D3(BJ)": 1.39, "rev-vdW-DF2": 1.08, "RPBE": 1.04, "ωB97M-V": 1.4}], "agreement": {"margin": 0.03, "all methods but CCSD(T) on a cluster and RPBE and ωB97M-V on a cluster": {"on_each_member's_sign": {"agree": 2, "disagree": 0}, "on_each_pair's_order": {"agree": 1, "disagree": 0}}, "all methods": {"on_each_member's_sign": {"agree": 2, "disagree": 0}, "on_each_pair's_order": {"agree": 1, "disagree": 0}}, "HSE06-D3(BJ) against r²SCAN+rVV10": {"on_each_member's_sign": {"agree": 2, "disagree": 0}, "on_each_pair's_order": {"agree": 1, "disagree": 0}, "mean_difference": -0.01, "mean_absolute_difference_as_percent_of_the_mean_size": 4.2, "mean_absolute_difference_in_changes_between_members_as_percent_of_their_mean_size": 9.1}, "rev-vdW-DF2 against r²SCAN+rVV10": {"on_each_member's_sign": {"agree": 2, "disagree": 0}, "on_each_pair's_order": {"agree": 1, "disagree": 0}, "mean_difference": -0.415, "mean_absolute_difference_as_percent_of_the_mean_size": 17.3, "mean_absolute_difference_in_changes_between_members_as_percent_of_their_mean_size": 17.7}, "RPBE against r²SCAN+rVV10": {"on_each_member's_sign": {"agree": 2, "disagree": 0}, "on_each_pair's_order": {"agree": 1, "disagree": 0}, "mean_difference": -0.495, "mean_absolute_difference_as_percent_of_the_mean_size": 20.6, "mean_absolute_difference_in_changes_between_members_as_percent_of_their_mean_size": 21.4}}}, {"quantity": "the reaction energy, in eV", "methods_and_checks": [{"for": ["F"], "about": "Plane-wave PAW DFT on slabs in the DFT code, with no zero-point terms. A learned potential proposed the structures, r²SCAN+rVV10 converged them, and any other method is a single point on those. Against seven measured activation energies of eliminations from silanes, halodisilanes and germanes in the gas, r²SCAN+rVV10 with zero-point terms was off by 0.18 eV on average (8%), and missed our mark on the changes between like reactions (0.28 eV off, or about 100% of their mean size). On those molecules ωB97M-V (7%) and CCSD(T) (5%) met our marks. Taking SiF₂, SiCl₂, GeCl₂ or GeBr₂ out of a whole dimer on a perfect (100) terrace needed about twice the energy that their measured desorption temperatures imply (2.1 eV or 93% more, for an assumed prefactor of 10¹⁴ per second), which missed our mark, so a real face probably loses them by another route. RPBE has no dispersion term, so can put a state that dispersion binds, as it does a large adsorbed molecule, far too high. The methods' agreement is therefore also counted without it. A value “on a cluster” is a hybrid's on the slab, corrected to the named method on a cluster that is cut from it, and so isn't independent of that hybrid's."}, {"for": ["Cl"], "about": "Plane-wave PAW DFT on slabs in the DFT code, with no zero-point terms. A learned potential proposed the structures, r²SCAN+rVV10 converged them, and any other method is a single point on those. Against seven measured activation energies of eliminations from silanes, halodisilanes and germanes in the gas, r²SCAN+rVV10 with zero-point terms was off by 0.18 eV on average (8%), and missed our mark on the changes between like reactions (0.28 eV off, or about 100% of their mean size). On those molecules ωB97M-V (7%) and CCSD(T) (5%) met our marks. Taking SiF₂, SiCl₂, GeCl₂ or GeBr₂ out of a whole dimer on a perfect (100) terrace needed about twice the energy that their measured desorption temperatures imply (2.1 eV or 93% more, for an assumed prefactor of 10¹⁴ per second), which missed our mark, so a real face probably loses them by another route. RPBE has no dispersion term, so can put a state that dispersion binds, as it does a large adsorbed molecule, far too high. The methods' agreement is therefore also counted without it."}], "members": [{"member": "F", "note": "Its own record lists a doubt. On its path the group first parts from its back bond, and only then hands over its F. Earlier steps left its group in a pit, and the value includes the relief of any strain there.", "r²SCAN+rVV10": 3.5, "CCSD(T) on a cluster": 3.34, "HSE06-D3(BJ)": 3.39, "rev-vdW-DF2": 2.89, "RPBE": 2.09, "ωB97M-V on a cluster": 3.18}, {"member": "Cl", "note": "Its own record lists a doubt. Earlier steps left its group in a pit, and the value includes the relief of any strain there. Its layer is crowded, and the value includes that strain or its relief.", "r²SCAN+rVV10": 1.24, "HSE06-D3(BJ)": 1.39, "rev-vdW-DF2": 0.94, "RPBE": -0.39, "ωB97M-V": 1.24}], "agreement": {"margin": 0.03, "all methods but CCSD(T) on a cluster and RPBE and ωB97M-V on a cluster": {"on_each_member's_sign": {"agree": 2, "disagree": 0}, "on_each_pair's_order": {"agree": 1, "disagree": 0}}, "all methods": {"on_each_member's_sign": {"agree": 1, "disagree": 1}, "on_each_pair's_order": {"agree": 1, "disagree": 0}}, "HSE06-D3(BJ) against r²SCAN+rVV10": {"on_each_member's_sign": {"agree": 2, "disagree": 0}, "on_each_pair's_order": {"agree": 1, "disagree": 0}, "mean_difference": 0.02, "mean_absolute_difference_as_percent_of_the_mean_size": 5.5, "mean_absolute_difference_in_changes_between_members_as_percent_of_their_mean_size": 11.5}, "rev-vdW-DF2 against r²SCAN+rVV10": {"on_each_member's_sign": {"agree": 2, "disagree": 0}, "on_each_pair's_order": {"agree": 1, "disagree": 0}, "mean_difference": -0.455, "mean_absolute_difference_as_percent_of_the_mean_size": 19.2, "mean_absolute_difference_in_changes_between_members_as_percent_of_their_mean_size": 13.7}, "RPBE against r²SCAN+rVV10": {"on_each_member's_sign": {"agree": 1, "disagree": 1}, "on_each_pair's_order": {"agree": 1, "disagree": 0}, "mean_difference": -1.52, "mean_absolute_difference_as_percent_of_the_mean_size": 64.1, "mean_absolute_difference_in_changes_between_members_as_percent_of_their_mean_size": 9.7}}}]}